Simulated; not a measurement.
{"material": "amorphous In₄₀Sn₂₉Ge₁₉Zn₁₂ oxide", "nominal_atomic_percent": {"Ge": 7.09, "In": 14.93, "O": 62.69, "Sn": 10.82, "Zn": 4.48}, "how_its_cells_were_made": "The learned potential PET-MAD-S 1.6 cooled 6 melts of about 99 atoms (starting temperature 3200 to 4100 K) at 69 to 90 K/ps, with its pressure corrected to DFT's, to 45% of their starting temperature, and then to 300 K in a few ps. VASP, in r²SCAN+rVV10 without spin, then relaxed each glass's atoms and volume at 0 K. Springs kept the hot anions from pairing. So fast a quench leaves more disorder than a real glass has, and the composition may really crystallise or unmix.", "cell": "Number 2 of 6. One cell's values scatter about the glass's.", "atoms_in_the_cell": {"Ge": 7, "In": 16, "O": 65, "Sn": 11, "Zn": 5}, "structure": {"method": "A learned potential's quench, last relaxed in r²SCAN+rVV10 by our DFT code.", "cubic_cell_side_angstrom": 11.035, "positions_angstrom": {"Ge": [[10.59, 3.51, 4.76], [0.35, 7.06, 9.92], [9.07, 1.64, 9.05], [4.83, 10.26, 7.11], [1.44, 8.58, 7.12], [7.9, 0.51, 0.7], [7.38, 8.23, 8.12]], "In": [[7.47, 6.0, 5.13], [1.49, 8.23, 3.84], [9.21, 8.78, 5.63], [9.65, 3.79, 0.19], [9.94, 6.13, 2.89], [4.34, 7.04, 6.56], [8.06, 6.39, 0.07], [7.89, 3.2, 2.92], [3.62, 4.12, 8.08], [10.24, 9.98, 9.12], [5.73, 1.69, 8.78], [3.17, 0.46, 4.72], [5.43, 3.47, 5.07], [3.13, 8.03, 0.7], [4.8, 8.79, 3.82], [2.0, 4.51, 10.88]], "O": [[7.53, 9.76, 4.41], [1.52, 9.09, 1.41], [0.81, 7.39, 8.26], [7.0, 2.18, 4.55], [8.47, 2.13, 1.13], [9.28, 4.64, 4.35], [4.99, 10.3, 5.23], [10.31, 2.8, 9.46], [3.39, 0.4, 6.81], [1.07, 0.66, 4.72], [8.75, 4.93, 1.71], [4.63, 8.14, 10.41], [2.63, 6.88, 5.27], [0.9, 6.28, 3.3], [7.17, 6.58, 9.02], [3.68, 2.25, 9.02], [6.52, 4.82, 3.62], [0.94, 10.24, 7.72], [5.71, 8.66, 7.39], [6.83, 10.17, 1.23], [6.02, 2.94, 1.66], [7.83, 7.39, 6.56], [3.99, 10.2, 0.87], [5.41, 6.95, 4.77], [7.18, 9.11, 9.68], [10.18, 2.59, 6.23], [0.62, 4.66, 5.94], [10.14, 5.93, 10.34], [3.65, 4.23, 5.98], [6.0, 5.91, 0.66], [4.41, 10.64, 8.95], [3.87, 4.17, 0.49], [3.82, 4.67, 3.26], [9.73, 0.54, 7.9], [1.79, 6.61, 10.84], [2.92, 9.74, 3.64], [9.4, 4.89, 7.69], [0.47, 0.6, 1.85], [1.51, 0.13, 10.19], [7.86, 4.38, 10.3], [1.22, 1.95, 7.6], [8.69, 7.38, 4.01], [10.78, 8.62, 10.47], [1.16, 3.48, 3.86], [4.1, 6.09, 8.34], [6.19, 7.95, 2.47], [2.68, 1.81, 1.54], [6.17, 0.45, 7.13], [0.48, 3.87, 1.0], [10.65, 9.18, 3.32], [3.16, 8.78, 7.03], [9.95, 2.23, 3.52], [1.61, 4.45, 8.83], [8.99, 7.75, 1.38], [3.66, 7.29, 2.53], [9.68, 10.87, 5.34], [9.06, 0.36, 10.32], [6.42, 0.82, 10.56], [6.6, 4.64, 6.49], [4.19, 2.06, 3.97], [7.72, 2.42, 8.35], [9.0, 9.01, 7.81], [9.05, 10.63, 1.98], [0.39, 8.47, 5.73], [5.66, 3.89, 9.01]], "Sn": [[4.13, 2.96, 2.15], [5.27, 6.09, 2.62], [7.91, 8.94, 2.64], [0.04, 3.83, 7.73], [2.51, 0.69, 8.59], [2.17, 10.97, 1.03], [5.55, 9.92, 10.59], [7.54, 4.55, 8.28], [10.41, 0.18, 3.47], [0.06, 0.76, 6.45], [2.2, 5.07, 4.62]], "Zn": [[0.85, 2.48, 2.22], [6.86, 0.38, 5.2], [5.28, 6.49, 9.79], [5.98, 3.96, 11.03], [10.59, 9.05, 1.33]]}}, "density": {"method": "The volume that VASP's r²SCAN+rVV10 gave after the learned potential's quench.", "known_error": "It was 4% from the measured density (root mean square) in 45 oxide glasses and dense films.", "g_per_cm3": 6.2}, "thermal_conductivity": {"method": "Calculated by the harmonic theory of Allen and Feldman, in r²SCAN+rVV10 without spin, by our plane-wave PAW DFT code. That relaxed the cell's atoms again at its volume, to 0.003 eV/Å, and found its force constants by perturbation theory, at 500 eV and Γ. They were interpolated to 4×4×4 wavevectors, with the long-ranged forces of the Born charges. A mode's diffusivity sums its couplings to the others by the heat flux, and we gave that sum's delta function a Gaussian's standard deviation of 0.98 meV, which is four spacings of the lower half of the modes. The modes have Bose–Einstein statistics, and the structure is frozen at every temperature. Anharmonicity, the long free paths of sound waves, any electrons' heat and a film's interfaces are left out.", "known_error": "It usually reads low, and it failed its check on films. For about 55 bulk oxide glasses at room temperature, it gave a median 0.8 of the measured value, and 0.65 to 1.1 for eight in ten. About a quarter of those were measured as diffusivities, which we multiplied by our own heat capacities. For 19 oxide and nitride films the median was 0.8 too, but that range was 0.5 to 1.6, and it predicted the changes between one laboratory's films no better than assuming none. In–Zn and In–Ga–Zn oxides read 0.45 to 0.75, and no oxide of Hf or Zr could be checked. Other temperatures are nearly unchecked, and the cold values can be much lower still, as Si₃N₄'s was at 100 K.", "at_300_k_w_per_m_k": 0.732, "along_x_y_and_z_at_300_k_w_per_m_k": [0.733, 0.698, 0.764], "by_temperature_w_per_m_k": {"100 K": 0.412, "150 K": 0.54, "200 K": 0.628, "250 K": 0.689, "300 K": 0.732, "400 K": 0.785, "500 K": 0.814, "600 K": 0.831}}, "dielectric_response": {"method": "Perturbation theory in r²SCAN+rVV10 by our DFT code, on a shifted 2×2×2 mesh, with the ions' part from the harmonic modes at Γ. One soft mode can dominate that part in a cell.", "known_error": "These weren't themselves checked against measurements. In 356 oxide cells both constants were a median 2% above those of a method in VASP, whose static constant erred by about 25% against measured oxides. That one was 1.6 to 1.8 times too high for five of nine films with much La or Zr, and only 0.4 to 0.6 of the four highest measured constants, those of Nb₂O₅, SrTa₂O₆, LaLuO₃ and a bismuth borate.", "electronic_dielectric_constant": 4.14, "static_dielectric_constant": 12.5, "mean_born_charges_e": {"Ge": 3.66, "In": 3.27, "O": -2.06, "Sn": 4.07, "Zn": 2.21}}, "run_times": ["r²SCAN+rVV10 relaxation, perturbation theory with a field and Allen–Feldman sums in our DFT code (104 atoms): 742 s on 16 vCPUs (AMD EPYC)."]}